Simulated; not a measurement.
{"subject": "Diffusion of one Mo adatom on two layers of pseudomorphic Co on Cu(100)", "series": ["Adatoms on two layers of pseudomorphic Co on Cu(100), in which the adatom changes", "Mo adatoms on Cu(100), with a pseudomorphic cap beneath them, in which the cap changes"], "substrate": "The cell has Co₃₂Cu₆₄ and one adatom, in 10.08 × 10.08 Å at 90°, and is 24.4 Å high. It was cut from the fcc crystal (a = 3.564 Å in PBEsol), with close-packed rows along x, and its lowest 32 atoms are held. The added element's arrangement is a chosen model, begun on the sites that continue the metal's own stacking, and wasn't compared with others, such as mixed, clustered or misfitted ones. In PBEsol the slab's moments of over 0.3 μB are all parallel. The clean slab was relaxed in each semilocal method, also from one random shake, which found nothing lower by over 0.02 eV. No other reconstruction was tried, whatever the real face does.", "method": {"PBEsol": "Plane-wave PAW in the DFT code, with a cutoff of 420 eV (the middle of a smooth one), 3 × 3 k-points centred on Γ, Gaussian smearing of 0.15 eV extrapolated to zero, and a dipole correction. Spin is collinear, with a free moment. Each site and saddle is converged to 0.03 eV/Å on DFT's own forces, and each saddle's DFT curvature along its path is negative or nearly zero, unless a doubt says otherwise. Forces had an SCF tolerance of 1e-6 eV an atom, which is looser than the default. Each energy had the default, and the program's search for lower electronic states. In a magnetic slab that search keeps the order of the slab's moments.", "r²SCAN+rVV10": "Converged in the same way at its own lattice constant (-0.1%), with a cutoff of 510 eV. Its points began at PBEsol's, and it had no search of its own for other sites or paths.", "RPBE": "Converged in the same way at its own lattice constant (+3.1%), with a cutoff of 420 eV. Its points began at PBEsol's, and it had no search of its own for other sites or paths.", "search": "The learned potential PET-OMat-S v1.0.0, corrected to this case's 17 PBEsol points, proposed the structures. From 5 unlike places it found 1 site and traced 1 path between sites, and 2 exchanges with one surface atom, of which DFT followed the lowest if it came within about 0.6 eV of the hops. Every energy here is DFT's, but which sites a saddle joins, and the stability of each point in other directions, rest on that corrected potential.", "left_out": "The energies have no zero-point or thermal part, and no spin–orbit coupling. The cell is neutral, and the surface has no defects but those named."}, "known_errors": ["No measurement on a strained, capped, alloyed or partly covered metal was compared. Against 87 measured barriers on flat faces, mostly of metals, r²SCAN+rVV10's median error is 26% (0.08 eV), more often too high than too low, which misses our mark of 20%. Between cases that share an adatom or a substrate and differ by over 0.1 eV, it has the right order in 169 of 186 pairs, with a mean error of 47% of the mean difference. The measurements have errors too, and those of different laboratories sometimes differ severalfold. On the 67 that all three have, the median errors are 25% in r²SCAN+rVV10, 26% in PBEsol and 19% in RPBE.", "Against 26 measured adsorption energies of metal atoms, nearly all on metals, r²SCAN+rVV10's median error is 26% (0.53 eV; always guessing the measured median gives 15%), and it binds too strongly in 21. That misses our mark of 10%.", "A harder search from other starts, begun on another potential, was made for 24 random cases of this sort. It changed none of 31 barriers by over 0.03 eV, and 2 more had a value in only one of the searches. Rearranged structures are only met by chance, and it met one over 0.1 eV below the usual search's lowest in 1 of those cases. In one its lowest site was 1.6 eV (20%) higher.", "In 15 random cases on flat metals, two more layers with a finer k-mesh and more vacuum changed barriers by a mean of 0.01 eV (2% of their mean size) and at most 0.03 eV, and adsorption energies by a mean of 0.04 eV (1% or less of their mean size) and at most 0.14 eV. In 1 case the larger cell gave no barrier. In one more the two cells' lowest sites were unlike structures, 2.8 eV apart.", "In 11 random cases on flat metals, a wider cell changed barriers by a mean of 0.01 eV (3% of their mean size) and at most 0.07 eV, and adsorption energies by a mean of 0.04 eV (1% of their mean size) and at most 0.11 eV. In one more the two cells' lowest sites were unlike structures, 1.1 eV apart."], "meanings": "An adsorption energy is from the clean slab and the free atom, and is negative where the atom binds. A barrier for hopping is the highest saddle on the lowest route that was found from the adatom's lowest site to a copy of it, less that site's energy. A structure counts as rearranged, and not as a site, if an atom of the slab has left its place, or if the adatom lies over 2 Å below where it would touch the slab from above (by covalent radii). In an exchange the adatom takes a surface atom's place, and that atom becomes the adatom. Its barrier also counts from the lowest site.", "energies_eV": {"barrier for hopping, in the easiest direction": {"PBEsol": 0.655, "r²SCAN+rVV10": 0.387, "RPBE": 0.575}, "barrier for exchange with a surface atom": {"PBEsol": 0.524, "r²SCAN+rVV10": 0.93, "RPBE": 0.425}, "adsorption energy": {"PBEsol": -5.257, "r²SCAN+rVV10": -3.118, "RPBE": -3.523}}, "agreement_between_methods": ["The barrier for hopping spans 0.268 eV among these 3 methods, or 50% of their mean size.", "The adsorption energy spans 2.139 eV among these 3 methods, or 54% of their mean size.", "Of the easiest hop and exchange, the easiest hop is lower in r²SCAN+rVV10, while exchange is lower in PBEsol and RPBE.", "They agree on the sign of each energy that more than one of them gives."], "rates_per_second": {"about": "At 25, 100, 250 and 400 °C, for crossing one copy of that saddle from the site that its barrier counts from, by transition-state theory with no tunnelling or recrossing. Every method takes PBEsol's prefactors, which treat the adatom alone, on a held slab, as a quantum harmonic oscillator. The prefactors haven't been checked against measurements, and an error of 0.1 eV in a barrier changes a rate 49-fold at 25 °C and 5.6-fold at 400 °C.", "hopping, in the easiest direction": {"prefactor": "1.6e12, 1.6e12, 1.6e12, 1.6e12 (from vibrations of 3.0, 3.0 and 6.0 THz at the site, and 5.1 and 6.4 THz across the saddle)", "PBEsol": "1.4e1, 2.3e3, 8.1e5, 2.1e7", "r²SCAN+rVV10": "4.7e5, 9.7e6, 3.1e8, 2.1e9", "RPBE": "3.1e2, 2.8e4, 4.7e6, 8.2e7", "fastest_over_slowest": "3.4e4, 4.2e3, 3.8e2, 1.0e2"}, "exchange with a surface atom": {"prefactor": "1.6e12, 1.6e12, 1.6e12, 1.6e12 (assumed to be that for hopping in the easiest direction, so these rates may be tenfold off or more)", "PBEsol": "2.3e3, 1.4e5, 1.5e7, 2.0e8", "r²SCAN+rVV10": "3.1e-4, 4.5e-1, 1.8e3, 1.8e5", "RPBE": "1.1e5, 3.0e6, 1.3e8, 1.1e9", "fastest_over_slowest": "3.4e8, 6.6e6, 7.3e4, 6.0e3"}}, "routes_in_PBEsol": {"barrier for hopping, in the easiest direction": "Routes of this height span the whole plane. On the corrected potential one of them has 1 move, of 2.5 Å, and advances by (2.5, 0.0) Å.", "barrier for exchange with a surface atom": "On the corrected potential the Co atom that is pushed out ends 3.7 Å from where the adatom was."}, "sites_and_saddles_in_PBEsol": {"lowest site": {"place": "a fourfold hollow", "nearest_neighbours_A": "4 Co at 2.28", "height_over_the_clean_slab's_outermost_atom_A": 1.49, "most_displaced_atom_of_the_slab": "Co, by 0.05 Å", "adatom's_Bader_charge_e": 0.36, "adatom's_Hirshfeld_moment_muB_along_the_top_layer's": -0.86, "change_in_the_work_function_eV": -0.53, "atoms_around_the_adatom_A": "Mo 0.00 0.00 0.00; Co -1.26 -1.25 -1.44; Co 1.25 1.25 -1.44; Co 1.25 -1.25 -1.44; Co -1.26 1.25 -1.44; Co 0.00 0.00 -3.06; Co 2.51 0.00 -3.04; Co 0.00 -2.51 -3.04; Co 0.00 2.52 -3.04; Co -2.52 0.00 -3.04"}, "saddle of the hop": {"energy_over_the_lowest_site_eV": 0.655, "place": "a bridge", "nearest_neighbours_A": "2 Co at 2.09", "height_over_the_clean_slab's_outermost_atom_A": 1.4, "most_displaced_atom_of_the_slab": "Co, by 0.22 Å", "adatom's_Bader_charge_e": 0.41, "adatom's_Hirshfeld_moment_muB_along_the_top_layer's": -0.99, "change_in_the_work_function_eV": -0.4, "adatom's_rough_share_of_the_motion_along_the_path": 0.96, "atoms_around_the_adatom_A": "Mo 0.00 0.00 0.00; Co 0.00 -1.45 -1.50; Co 0.00 1.45 -1.50; Co -2.44 1.25 -1.33; Co -2.44 -1.25 -1.33; Co 2.44 1.25 -1.33; Co 2.44 -1.25 -1.33; Co 1.26 0.00 -2.94; Co -1.26 0.00 -2.94; Co 0.00 -3.81 -1.45; Co 0.00 3.81 -1.45; Co -1.32 -2.56 -3.00; Co 1.32 -2.56 -3.00; Co -1.32 2.56 -3.00; Co 1.32 2.56 -3.00"}, "saddle of the exchange": {"energy_over_the_lowest_site_eV": 0.524, "nearest_neighbours_A": "1 Co at 2.21, 2 Co at 2.23, 1 Co at 2.38", "height_over_the_clean_slab's_outermost_atom_A": 0.69, "most_displaced_atom_of_the_slab": "Co, by 1.39 Å, with its neighbours 2 Co at 2.19, 1 Mo at 2.21, 1 Co at 2.31 Å", "adatom's_Bader_charge_e": 0.49, "adatom's_Hirshfeld_moment_muB_along_the_top_layer's": -0.72, "change_in_the_work_function_eV": 0.07, "adatom's_rough_share_of_the_motion_along_the_path": 0.23, "atoms_around_the_adatom_A": "Mo 0.00 0.00 0.00; Co -1.56 -1.56 -0.01; Co -0.73 2.00 -0.68; Co 2.00 -0.73 -0.68; Co 0.59 0.58 -2.24; Co 1.84 1.84 -0.64; Co -1.85 0.40 -2.04; Co 0.41 -1.85 -2.04; Co -3.44 -0.63 -0.61; Co -0.63 -3.45 -0.61; Co -2.02 -2.02 -2.22; Co -3.18 1.80 -0.71; Co 1.80 -3.18 -0.71; Co 0.59 3.10 -2.25; Co 3.10 0.59 -2.25; Cu -0.71 -0.71 -3.99"}, "end of the exchange": {"nearest_neighbours_A": "2 Co at 2.41, 1 Co at 2.42, 2 Co at 2.45, 2 Co at 2.55, 2 Co at 2.57", "height_over_the_clean_slab's_outermost_atom_A": 0.09, "most_displaced_atom_of_the_slab": "Co, by 2.47 Å, with its neighbours 1 Co at 2.27, 2 Co at 2.34, 1 Mo at 2.42 Å", "place": "in the place of the atom that it pushed out", "adatom's_Bader_charge_e": 0.55, "adatom's_Hirshfeld_moment_muB_along_the_top_layer's": -0.58, "change_in_the_work_function_eV": -0.18, "atoms_around_the_adatom_A": "Mo 0.00 0.00 0.00; Co 1.24 -1.28 -1.62; Co -1.28 1.24 -1.62; Co -1.36 -1.35 1.48; Co -1.27 -1.27 -1.65; Co 1.27 1.27 -1.66; Co 0.00 2.54 -0.12; Co 2.54 0.00 -0.12; Co -0.05 -2.57 -0.03; Co -2.57 -0.05 -0.03; Cu -0.01 -0.01 -3.41; Co 2.49 2.49 -0.08; Co -2.51 2.47 -0.08; Co 2.47 -2.51 -0.08; Co -2.53 -2.53 -0.06"}}, "clean_surface": {"work_function_eV": {"PBEsol": 4.62, "r²SCAN+rVV10": 4.46, "RPBE": 4.18}, "top_layer's_d_band_centre_from_the_Fermi_level_eV": {"PBEsol": {"Co": -1.38}}, "largest_Hirshfeld_moment_of_an_atom_muB": {"PBEsol": 1.8, "r²SCAN+rVV10": 1.96, "RPBE": 1.87}}, "free_atom": {"moment_muB": {"PBEsol": 6.0, "r²SCAN+rVV10": 6.0, "RPBE": 6.0}}, "notes_on_the_results": {"doubts": ["The methods give the adatom unlike spins at its lowest site, with 0.9 μB in PBEsol, 0.0 μB in r²SCAN+rVV10 and 1.2 μB in RPBE."]}, "run_times": ["r²SCAN+rVV10 relaxation of a bulk metal in the DFT code (1 atoms): 8 s on 8 vCPUs (AMD EPYC).", "r²SCAN+rVV10 relaxation of a clean slab (96 atoms): 683 s on 16 vCPUs (AMD EPYC).", "PBEsol relaxation of a bulk metal in the DFT code (1 atoms): 7 s on 8 vCPUs (AMD EPYC).", "PBEsol relaxation of a clean slab, 2 runs (96 atoms): 66 to 323 s each on 16 vCPUs (AMD EPYC).", "search for sites and paths on the learned potential PET-OMat-S v1.0.0 (97 atoms): 117 s on 8 vCPUs (AMD EPYC).", "PBEsol single points that steer the search in the DFT code, 4 runs (97 atoms): 277 to 647 s each on 16 vCPUs (AMD EPYC, Intel Xeon).", "search for sites and paths on the learned potential PET-OMat-S v1.0.0, corrected to the DFT points so far, 2 runs (97 atoms): 178 to 227 s each on 8 vCPUs (AMD EPYC).", "PBEsol points that settle a minimum, and its search for lower states, in the DFT code, 2 runs (97 atoms): 1,639 to 1,726 s each on 16 vCPUs (Intel Xeon).", "PBEsol points that settle a saddle, and its search for lower states, in the DFT code, 2 runs (97 atoms): 1,243 to 1,769 s each on 16 vCPUs (AMD EPYC 9755, Intel Xeon).", "PBEsol single point of a clean slab, with the search for lower states, in the DFT code (96 atoms): 542 s on 16 vCPUs (AMD EPYC).", "PBEsol states of a free atom in the DFT code (1 atoms): 10 s on 8 vCPUs (AMD EPYC).", "PBEsol single points for the adatom's vibrations in the DFT code, 2 runs (97 atoms): 795 to 1,524 s each on 16 vCPUs (AMD EPYC, AMD EPYC 9755).", "r²SCAN+rVV10 single point of a clean slab, with the search for lower states, in the DFT code (96 atoms): 1,001 s on 16 vCPUs (AMD EPYC).", "r²SCAN+rVV10 states of a free atom in the DFT code (1 atoms): 32 s on 8 vCPUs (AMD EPYC).", "r²SCAN+rVV10 points that settle a minimum, and its search for lower states, in the DFT code (97 atoms): 2,904 s on 32 vCPUs (AMD EPYC 9755).", "r²SCAN+rVV10 points that settle a saddle, and its search for lower states, in the DFT code, 2 runs (97 atoms): 2,159 to 2,791 s each on 32 vCPUs (AMD EPYC 9755, Intel Xeon).", "RPBE relaxation of a bulk metal in the DFT code (1 atoms): 6 s on 8 vCPUs (AMD EPYC).", "RPBE relaxation of a clean slab, 2 runs (96 atoms): 66 to 321 s each on 16 vCPUs (AMD EPYC).", "RPBE single point of a clean slab, with the search for lower states, in the DFT code (96 atoms): 498 s on 16 vCPUs (AMD EPYC).", "RPBE states of a free atom in the DFT code (1 atoms): 9 s on 8 vCPUs (AMD EPYC).", "RPBE points that settle a minimum, and its search for lower states, in the DFT code (97 atoms): 1,019 s on 16 vCPUs (AMD EPYC).", "RPBE points that settle a saddle, and its search for lower states, in the DFT code, 2 runs (97 atoms): 889 to 947 s each on 16 vCPUs (AMD EPYC, Intel Xeon)."]}